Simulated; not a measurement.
{"formula": "Sc2NiAs2", "space_group": "P6_3/mmc", "property": "Bader charges", "method": {"name": "r²SCAN, with Bader's analysis of the density", "program": "our DFT code", "known_error": "In our tests on over 100 crystals, our DFT code's and VASP's mean charges of an element differed by 0.01 e in the median, and by about 0.3 e at most, in perchlorates, where our DFT code's match a calculation with all the electrons."}, "notes": ["Sites are numbered by element in the order of the structure's list, and are given only where an element's atoms differ by 0.05 e or more.", "A Bader charge is not an oxidation state: in a salt it's usually smaller, and in an alloy it also counts how the atoms share the space.", "Our own script averages the atoms' charges, and gives any maximum of the density on a bond between two like atoms of a non-metal or metalloid to those atoms.", "Electrons between the atoms, as in an electride, count as an atom's unless the density has a maximum there."], "values": {"mean_charges_e": {"Sc": 1.65, "Ni": -0.44, "As": -1.43}, "charges_of_unlike_sites_e": {"As1": -1.69, "As2": -1.17}, "mean_basin_volumes_Å3": {"Sc": 11.1, "Ni": 14.3, "As": 26.2}}, "structure": {"cell": {"a": 3.951, "c": 13.141}, "sites": [["Sc", "4f", "1/3", "2/3", 0.6162], ["Ni", "2b", 0, 0, 0.25], ["As", "2a", 0, 0, 0], ["As", "2c", "1/3", "2/3", 0.25]], "relaxed_in": "r²SCAN", "starting_structure": "a calculated one from the Alexandria database"}, "ground_state": {"method": "r²SCAN", "program": "our DFT code", "energy_above_hull_meV_per_atom": 34, "magnetic_order": "none"}, "run_times": {"this_property": ["Our DFT code, r²SCAN single point with Bader charges (10 atoms, 676 k-points): 42 s on 4 vCPUs (Intel Xeon)."]}}